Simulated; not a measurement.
{"formula": "Rb2PdP2", "space_group": "Cmcm", "property": "refractive index and optical absorption", "method": {"name": "r²SCAN+rVV10 by independent particles, moved to HSE06's gap, without excitons, local fields, phonons or spin–orbit coupling", "program": "dft", "known_error": "In our tests on 54 crystals with direct gaps over 1.2 eV, it missed the refractive index measured below the gap by 3% on average, while Abbe numbers were about a quarter too high, and absorption near the edge was often only half the measured."}, "notes": ["The onsets share the error of HSE06's gap. In our tests on nine compounds of Pd, Pt or Ir without moments, none an oxide, fluoride or chloride, HSE06 missed the measured gap by 0.3 eV on average, either way.", "Coordinates of k are in the reciprocal axes of the conventional cell.", "The remaining notes are on the crystal's structure and ground state.", "The gap in r²SCAN+rVV10 is typically 20 to 30% too narrow, by our tests."], "caution": "Some of these results are doubtful; see the notes after them.", "structure": {"cell": {"a": 6.526, "b": 14.4, "c": 5.987}, "sites": [["Rb", "4c", 0, 0.2113, 0.25], ["Rb", "4c", 0, 0.5826, 0.25], ["Pd", "4a", 0, 0, 0], ["P", "8g", 0.1662, 0.8929, 0.25]], "relaxed_in": "r²SCAN+rVV10", "starting_structure": "a calculated one from the Materials Project"}, "values": {"refractive_index_at_long_wavelengths": 2.64, "electronic_permittivity": 6.97, "refractive_index_at_589_nm": 3.4, "refractive_index_at_589_nm_by_polarisation": {"along a": 2.67, "along b": 3.52, "along c": 3.9}, "birefringence_at_long_wavelengths": 0.465, "birefringence_at_589_nm": 1.228, "abbe_number": null, "onset_of_direct_absorption_at_1_per_μm_eV": 2.35, "onset_above_band_gap_eV": 0.58, "onset_of_direct_absorption_at_10_per_μm_eV": 2.4, "direct_absorption_at_589_nm_per_μm": 0.1, "efficiency_of_an_ideal_solar_cell_0.5_μm_thick_by_direct_absorption_percent": 12.4}, "ground_state": {"method": "r²SCAN+rVV10", "program": "dft", "energy_above_hull_meV_per_atom": 0, "magnetic_order": "none"}, "notes_on_the_results": {"notes": ["Every transition is moved up by 0.71 eV, which makes the least direct gap 1.99 eV, as in HSE06. The band gap in HSE06 is 1.77 eV, and without phonons nothing is absorbed between the two.", "The transition across r²SCAN+rVV10's least direct gap, at the zone-boundary point k = (0.5, 0.5, 0), is forbidden or nearly so: its Kane energy 2|p|²/m is under 0.01 eV. The first transition at that point whose mean Kane energy is 1 eV or more lies 0.88 eV higher.", "Direct absorption that is under 1 per μm, but can still matter in a thick piece, begins at the least direct gap of 1.99 eV.", "The polarisations' onsets lie close together: their spread, from where one reaches 1 per μm to where all do, is 0.04 eV.", "Up to 9 eV, the mean ε₂, smoothed by 0.1 eV, has peaks of 16 at 2.7 eV, 5.9 at 4.9 eV and 4.1 at 6.9 eV.", "Light of 589 nm lies above the direct gap, so the index there is the real part of a complex one, which we haven't tested and which can change fast with the wavelength. The mean index rises by 1.2247 from 656 to 486 nm, for an Abbe number of 2.0, which doesn't count, since the crystal absorbs at or near those wavelengths.", "Sunlight (AM1.5G) offers 20.5 mA/cm² above the band gap of 1.77 eV, of which a film 500 nm thick on a mirror, with no reflection at its front, absorbs 9.3 by direct transitions. With only the radiative loss of a perfect absorber with that gap, a film's efficiency would be 12.4%."]}, "run_times": {"this_property": ["HSE06 single point with band energies (10 atoms, 48 k-points, bands at 6 k-points): 17 s on 16 vCPUs (AMD EPYC).", "r²SCAN+rVV10 single point with independent-particle optics (10 atoms, 75 k-points, 107 bands, k·p interpolation between the k-points): 44 s on 4 vCPUs (AMD EPYC).", "r²SCAN+rVV10 single point with independent-particle optics (10 atoms, 75 k-points, 1 k-point for the optics, 26 empty bands): 23 s on 4 vCPUs (AMD EPYC).", "Together these used 9.0 vCPU-minutes."]}}